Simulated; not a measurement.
{"formula": "TlHgPS4", "space_group": "P2_1/m", "property": "band gap", "method": {"name": "HSE06, without phonons or spin–orbit coupling, but for the values that name the coupling", "program": "dft", "known_error": "In our tests on 150 semiconductors to which it gave 1 to 4 eV, HSE06 missed the measured gap by 0.3 eV on average, and was up to about 1 eV too narrow in ionic ones."}, "notes": ["The change that spin–orbit coupling makes to the gap is from HSE06 made self-consistent with it.", "In our tests on 16 gaps under 4 eV, HSE06 with the coupling was 0.2 eV narrower than measured on average, and it can be 1 eV narrower in an ionic crystal.", "Coordinates of k are in the reciprocal axes of the conventional cell."], "caution": "The crystal's structure or ground state is in some doubt; see the notes after the results.", "values": {"band_gap_eV": 1.99, "gap_type": "indirect", "valence_top_at": "zone-boundary point k = (0.5, 0, 0)", "conduction_bottom_at": "zone-boundary point k = (0, 0, 0.5)", "least_direct_gap_eV": 2.11, "least_direct_gap_at": "zone-boundary point k = (0, 0, 0.5)", "band_gap_with_spin_orbit_eV": 1.94, "least_direct_gap_with_spin_orbit_eV": 2.07}, "structure": {"cell": {"a": 6.111, "b": 6.814, "c": 8.508, "beta": 106.62}, "sites": [["Tl", "2e", 0.2318, 0.25, 0.07], ["Hg", "2e", 0.2307, 0.25, 0.5492], ["P", "2e", 0.8111, 0.25, 0.6994], ["S", "2e", 0.5823, 0.25, 0.4665], ["S", "2e", 0.6675, 0.25, 0.8827], ["S", "4f", 0.0313, 0.0139, 0.7181]], "relaxed_in": "r²SCAN+rVV10", "starting_structure": "a calculated one from the Alexandria database"}, "ground_state": {"method": "r²SCAN+rVV10", "program": "dft", "energy_above_hull_meV_per_atom": 38, "band_gap_eV": 1.38, "band_gap_with_spin_orbit_eV": 1.34, "magnetic_order": "none"}, "notes_on_the_results": {"notes": ["The remaining notes are on the crystal's structure and ground state.", "The crystal's relaxation moved far from the starting structure.", "The crystal's strongest bonds, judged by their lengths, formed layers before its relaxation, and now form a three-dimensional network."]}, "run_times": {"this_property": ["HSE06 single point with band energies, 2 runs (14 atoms): 13 s (12 k-points, bands at 2 k-points) and 29 s (54 k-points, bands at 6 k-points) on 16 vCPUs (Intel Xeon).", "HSE06+SOC single point with band energies (14 atoms, 12 k-points, bands at 2 k-points): 89 s on 16 vCPUs (Intel Xeon).", "Together these used 35 vCPU-minutes."]}}